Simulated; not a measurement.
{"formula": "CsRbSiS3", "space_group": "C2/m", "property": "spin–orbit splittings at the band edges", "method": {"name": "r²SCAN with spin–orbit coupling", "program": "dft", "known_error": "In our tests on 11 semiconductors with no atom heavier than tellurium, r²SCAN's split-off energies were typically 5% under the measured ones (in Carrier and Wei, arXiv:cond-mat/0403409), while its gaps are usually too narrow, and its spin splittings have had only one test against measurement (Sakano et al., arXiv:1205.3005)."}, "notes": ["The bands, and so the gap, were made self-consistent with spin–orbit coupling, with no atom moved.", "The crystal has an inversion, which with time reversal keeps every level twofold, so no band's spins are split.", "Coordinates of k are in the reciprocal axes of the conventional cell.", "The remaining notes are on the crystal's structure and ground state.", "The gap in r²SCAN+rVV10 is typically 20 to 30% too narrow, by our tests."], "values": {"r²SCAN_gap_without_the_coupling_eV": 3.34, "r²SCAN_gap_with_the_coupling_eV": 3.34, "valence_top_at": "near k = (1.04, 0, −0.29)", "conduction_bottom_at": "zone-boundary point k = (1, 0, −0.5)", "valence_spin_splitting_meV": 0, "valence_spin_splitting_coefficient_α_eV_Å": 0, "conduction_spin_splitting_meV": 0, "conduction_spin_splitting_coefficient_α_eV_Å": 0}, "structure": {"cell": {"a": 13.468, "b": 6.971, "c": 9.78, "beta": 126.68}, "sites": [["Cs", "4i", 0.2013, 0, 0.815], ["Rb", "4i", 0.4213, 0, 0.6439], ["Si", "4i", 0.1171, 0, 0.1807], ["S", "4g", 0, 0.2315, 0], ["S", "4i", 0.1148, 0, 0.3903], ["S", "4i", 0.2912, 0, 0.2336]], "relaxed_in": "r²SCAN+rVV10", "starting_structure": "a calculated one, made by putting other elements into a structure from the Materials Project or the Crystallography Open Database and relaxing it with the learned potential PET-OMat"}, "ground_state": {"method": "r²SCAN+rVV10", "program": "dft", "energy_above_hull_meV_per_atom": 0, "magnetic_order": "none"}, "notes_on_the_results": {"notes": ["Without the coupling, neither edge is a threefold level that lies clear of the other bands, so no split-off energy is given."]}, "run_times": {"this_property": ["r²SCAN single point, 2 runs (12 atoms): 6 s (36 k-points) and 22 s (108 k-points) on 4 vCPUs.", "r²SCAN single point with band energies (12 atoms, 36 k-points, bands at 63 k-points): 6 s on 16 vCPUs (Intel Xeon).", "r²SCAN single point with band energies (12 atoms, 36 k-points, bands at 21 k-points): 9 s on 4 vCPUs (AMD EPYC).", "r²SCAN+SOC single point with band energies (12 atoms, 36 k-points, with a search for the band edges over many further k-points): 11 s on 16 vCPUs (AMD EPYC).", "Together these used 7.0 vCPU-minutes."]}}